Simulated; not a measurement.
{"title": "GaCH₃(g) + H* → GaH(CH₃)*, at a surface N atom on H-covered GaN(000-1)", "sort": "insertion in a surface bond", "process": "epitaxy on GaN from the vapour, or its doping, pretreatment or contamination", "equation": "GaCH₃(g) + H* → GaH(CH₃)*", "surface": "H-covered GaN(000-1): the face that ends in N. Three top atoms in four bear H. The site is a surface N atom. In the equation, * marks a group on the surface.", "molecules": ["monomethylgallium"], "series": [{"series": "insertion in a surface bond, as the face changes (reaction: GaCH₃(g) + H* → GaH(CH₃)*; crystal: GaN; cover of the other sites: H)", "what_changes": "the face", "here": "(000-1), at a surface N atom, with one top atom in four uncovered"}, {"series": "insertion in a surface bond, as the reaction changes (crystal: GaN; face: (000-1); cover of the other sites: H; at a surface N atom, with one top atom in four uncovered)", "what_changes": "the reaction", "here": "GaCH₃(g) + H* → GaH(CH₃)*"}, {"series": "insertion in a surface bond, as the crystal changes (reaction: GaCH₃(g) + H* → GaH(CH₃)*; face: (000-1); cover of the other sites: H; at a surface N atom, with one top atom in four uncovered)", "what_changes": "the crystal", "here": "GaN"}], "method": {"slab": "The slab has 8 atomic layers, and was built at the bulk's r²SCAN+rVV10 lattice constants. Its lowest two layers are held, as is the underside's ending of H on three dangling bonds in four and NH₃ on the fourth. The top's reconstruction and cover were chosen, and weren't tested against others. For this record DFT relaxed all but the 45 held atoms of the slab's 126 (Ga₄₈N₅₁H₂₇), in a periodic cell of 11.01 by 11.01 Å at 120° (1.05 nm²) that is 27.5 Å high.", "dft": "Plane-wave PAW DFT in our DFT code, with a cutoff of 510 eV (around which the plane waves fade out), a 2×2 mesh of k-points shifted from Γ by 0.5 and 0.5 of a step, Gaussian smearing of 0.02 eV and a dipole correction. Each gas is one molecule in a box, at the same cutoff. Structures were converged on r²SCAN+rVV10's own forces, to 0.03 eV/Å unless a doubt says otherwise, by our optimiser, in which a learned potential only chooses the next point. Each energy is then a single point with a search for lower electronic states, magnetic ones included. The values in HSE06-D3(BJ), rev-vdW-DF2, RPBE and ωB97M-V are such single points on r²SCAN+rVV10's structures, and not those methods' own minima or saddles. RPBE has no dispersion term, so can put a state that dispersion binds, as it does a large adsorbed molecule, far too high.", "search": "Paths were searched with the potential PET-MAD (PET-MAD-S 1.6, learned from r²SCAN without spin), with D3(BJ) added. From 1 choice of reacting atoms it relaxed 112 poses with the bonds half made, tried to climb from 16 of them to saddles, and drove the bonds from 10 other starts, and found 21 paths, repeats included. 2 of the lowest paths were then tried in DFT. The record gives one that runs downhill from the gas if there is one, and otherwise the lowest, preferring those without side reactions. Each saddle has a negative curvature in DFT, and was followed down on both sides. A lower path, or another reaction altogether, may exist. Any barrier between the gas and the path's start wasn't searched for in DFT.", "zero_point_terms": "They are harmonic, from the vibrations of 10 atoms at and around the reacting bonds, with all the others held. Each is for r²SCAN+rVV10's own states, and needn't suit a method whose value is between others.", "warnings": "The optimiser's points go through the program's interface for dynamics, which can warn of a trajectory's energy whenever the search jumps to an unrelated structure. A real change of electronic state at a given structure shows against its single point, and is then listed as a doubt."}, "known_errors": ["This sort of step hasn't been checked against measurements. Where 17 of our saddles' energies from the gas were set against experiments, mostly for small molecules on silicon and metals, r²SCAN+rVV10 was off by 0.38 eV on average (70% of their mean size), and too low in 16. On the same structures the error was 0.30 eV (55%) in rev-vdW-DF2, 0.28 eV (51%) in RPBE.", "In 94 random steps of this kind, a second search with two to four times the tries found a path more than 0.1 eV lower, or one with no barrier, in 6, where barriers averaged 1.0 eV. Six slower ones hadn't ended, and neither search can find a mechanism that wasn't among its routes.", "On our structures, mostly of non-metals, VASP's single points repeated 133 of r²SCAN+rVV10's barriers to 0.008 eV on average (1% of their mean size), and 159 reaction energies to 0.012 eV (1%). A finer k-mesh moved such values by under 0.01 eV on average (under 1%), and by 0.17 eV at most.", "Energies are electronic ones, extrapolated to no smearing, with no zero-point, thermal or entropy terms and no spin–orbit coupling. They hold for this slab and coverage, and the slab's size wasn't varied for this case."], "reacting_bonds": {"site_and_mechanism": "the Ga atom enters the N–H bond", "bonds_to_form": ["Ga127–N5", "Ga127–H125"], "bonds_to_break": ["N5–H125"]}, "outcome": "One saddle was found on the path.", "values": [{"quantity": "barrier", "definition": "The energy of the saddle less that of the path's start.", "eV": {"r²SCAN+rVV10": 1.09, "HSE06-D3(BJ)": 1.24, "rev-vdW-DF2": 1.1, "RPBE": 1.07, "ωB97M-V": 1.4}, "agreement": "The slab's 4 methods with dispersion span 0.31 eV, or 28% of r²SCAN+rVV10's value.", "zero_point_term_to_add_eV": {"r²SCAN+rVV10": -0.16}}, {"quantity": "saddle's energy from the gas", "definition": "The energy of the saddle less that of the reactants apart. It's negative where the saddle lies below the gas's level.", "eV": {"r²SCAN+rVV10": -0.26, "HSE06-D3(BJ)": -0.18, "rev-vdW-DF2": -0.03, "RPBE": 0.6, "ωB97M-V": 0.16}, "agreement": "The slab's 4 methods with dispersion disagree on the sign, and span 0.42 eV, or 162% of r²SCAN+rVV10's value. RPBE, without dispersion, has the opposite sign to r²SCAN+rVV10.", "zero_point_term_to_add_eV": {"r²SCAN+rVV10": -0.1}}, {"quantity": "reverse barrier", "definition": "The energy of the saddle less that of the path's end.", "eV": {"r²SCAN+rVV10": 1.34, "HSE06-D3(BJ)": 1.38, "rev-vdW-DF2": 1.16, "RPBE": 1.17, "ωB97M-V": 1.53}, "agreement": "The slab's 4 methods with dispersion span 0.37 eV, or 28% of r²SCAN+rVV10's value.", "zero_point_term_to_add_eV": {"r²SCAN+rVV10": -0.09}}, {"quantity": "adsorption energy", "definition": "The energy of the path's start less that of the reactants apart. It's negative where the gas binds, before it reacts. Only places near the reacting sites were searched.", "eV": {"r²SCAN+rVV10": -1.35, "HSE06-D3(BJ)": -1.42, "rev-vdW-DF2": -1.13, "RPBE": -0.47, "ωB97M-V": -1.24}, "agreement": "The slab's 4 methods with dispersion agree on the sign, and span 0.29 eV, or 21% of r²SCAN+rVV10's value. RPBE, without dispersion, has the same sign as r²SCAN+rVV10.", "zero_point_term_to_add_eV": {"r²SCAN+rVV10": 0.06}}, {"quantity": "reaction energy", "definition": "The energy of the path's end less that of the reactants apart. It's negative where the step releases energy. The product is the minimum in which this path ends, and may not be the lowest.", "eV": {"r²SCAN+rVV10": -1.6, "HSE06-D3(BJ)": -1.56, "rev-vdW-DF2": -1.2, "RPBE": -0.57, "ωB97M-V": -1.37}, "agreement": "The slab's 4 methods with dispersion agree on the sign, and span 0.40 eV, or 25% of r²SCAN+rVV10's value. RPBE, without dispersion, has the same sign as r²SCAN+rVV10.", "zero_point_term_to_add_eV": {"r²SCAN+rVV10": -0.02}}], "rate_constants": {"about": "log₁₀ of rates in s⁻¹ over one saddle at one site, by harmonic transition-state theory. Each takes its method's energies, and r²SCAN+rVV10's quantum vibrations of the atoms that the zero-point terms cover, with those under 50 cm⁻¹ raised to that. The spread is that of the methods with dispersion. It isn't the whole error, since tunnelling, other paths, anharmonic motion and the other atoms' entropy are left out. None is given where a barrier is too low for the theory, or from a molecule that the method binds by under 3kT. They haven't been checked against measurements, and aren't rates of growth or etching.", "tables": [{"of": "From the gas over the saddle. It's for a free site and an ideal gas at 1 Torr, and holds while adsorbed molecules mostly desorb again. None is given where they would mostly fill the site.", "rates": [{"celsius": 700, "log10_per_second": {"r²SCAN+rVV10": 3.7, "HSE06-D3(BJ)": 3.3, "rev-vdW-DF2": 2.5, "RPBE": -0.8, "ωB97M-V": 1.5}, "spread_in_decades": 2.2}, {"celsius": 900, "log10_per_second": {"r²SCAN+rVV10": 3.5, "HSE06-D3(BJ)": 3.2, "rev-vdW-DF2": 2.5, "RPBE": -0.2, "ωB97M-V": 1.7}, "spread_in_decades": 1.8}, {"celsius": 1100, "log10_per_second": {"r²SCAN+rVV10": 3.4, "HSE06-D3(BJ)": 3.1, "rev-vdW-DF2": 2.6, "RPBE": 0.3, "ωB97M-V": 1.9}, "spread_in_decades": 1.5}]}, {"of": "From the path's start over the saddle. The molecule can desorb instead, so this doesn't rank gases by how readily they react.", "rates": [{"celsius": 700, "log10_per_second": {"r²SCAN+rVV10": 8.0, "HSE06-D3(BJ)": 7.3, "rev-vdW-DF2": 8.0, "RPBE": 8.1, "ωB97M-V": 6.4}, "spread_in_decades": 1.6}, {"celsius": 900, "log10_per_second": {"r²SCAN+rVV10": 8.9, "HSE06-D3(BJ)": 8.3, "rev-vdW-DF2": 8.9, "RPBE": 9.0, "ωB97M-V": 7.6}, "spread_in_decades": 1.3}, {"celsius": 1100, "log10_per_second": {"r²SCAN+rVV10": 9.5, "HSE06-D3(BJ)": 9.0, "rev-vdW-DF2": 9.5, "RPBE": 9.6, "ωB97M-V": 8.4}, "spread_in_decades": 1.1}]}, {"of": "Backwards from the path's end over the saddle.", "rates": [{"celsius": 700, "log10_per_second": {"r²SCAN+rVV10": 7.0, "HSE06-D3(BJ)": 6.8, "rev-vdW-DF2": 7.9, "RPBE": 7.9, "ωB97M-V": 6.0}, "spread_in_decades": 1.9}, {"celsius": 900, "log10_per_second": {"r²SCAN+rVV10": 8.2, "HSE06-D3(BJ)": 8.0, "rev-vdW-DF2": 8.9, "RPBE": 8.9, "ωB97M-V": 7.3}, "spread_in_decades": 1.6}, {"celsius": 1100, "log10_per_second": {"r²SCAN+rVV10": 9.0, "HSE06-D3(BJ)": 8.8, "rev-vdW-DF2": 9.6, "RPBE": 9.6, "ωB97M-V": 8.3}, "spread_in_decades": 1.3}]}]}, "states": {"about": "All of these are r²SCAN+rVV10's, unless a key names another method. An atom's number is its place in the cell, and a bonded neighbour is any atom within about 1.3 times the sum of the covalent radii, which at a saddle can be a mere contact. Energies count from the surface before the step, with any arriving gas far away. An imaginary wavenumber is from DFT's curvature along a direction that the optimiser's model gave, so its size is a lower limit. Stiff vibrations are the harmonic ones above 1300 cm⁻¹, of the atoms around the reacting bonds alone. A slab's gap and edges are those of the whole thin slab at its k-points, surface states and underside included, so they aren't the material's own. Those points omit Γ, so they can overstate even the slab's gap, and serve only to compare states. Where a molecule has no bound empty level, its LUMO is a state of its box. The dipole is the whole cell's, and is positive where its positive end is on top.", "in_order": [{"state": "the surface before the step", "is": "a minimum", "lengths_Å": {"N5–H125": 1.02}, "stiff_vibrations_per_cm": [3454], "bonded_neighbours_Å": {"N5": "H125 1.02, Ga18 1.94, Ga15 1.96, Ga19 1.96", "H125": "N5 1.02"}, "bader_charges_e": {"N5": -1.47, "H125": 0.35}, "gap_eV": {"r²SCAN+rVV10": 3.11, "HSE06-D3(BJ)": 3.84}, "band_edges_from_the_vacuum_eV": {"r²SCAN+rVV10": {"highest_filled": -4.45, "lowest_empty": -1.34}, "HSE06-D3(BJ)": {"highest_filled": -4.94, "lowest_empty": -1.1}}, "dipole_e_Å": 0.14}, {"state": "the arriving gas", "is": "a molecule of GaCH₃", "stiff_vibrations_per_cm": [1423, 1423, 2990, 3071, 3072], "bonded_neighbours_Å": {"Ga127": "C128 2.02"}, "bader_charges_e": {"Ga127": 0.51}, "homo_lumo_gap_eV": {"r²SCAN+rVV10": 3.1, "HSE06-D3(BJ)": 3.63}}, {"state": "the path's start", "is": "a minimum", "energy_eV": -1.35, "lengths_Å": {"Ga127–N5": 3.54, "Ga127–H125": 2.95, "N5–H125": 1.02}, "stiff_vibrations_per_cm": [1439, 1451, 2961, 3032, 3084, 3366], "bonded_neighbours_Å": {"N5": "H125 1.02, Ga18 1.93, Ga15 1.94, Ga19 1.95", "H125": "N5 1.02", "Ga127": "C128 2.06, N1 2.12"}, "bader_charges_e": {"N5": -1.5, "H125": 0.37, "Ga127": 0.48, "sum over the atoms from the gas": -0.07}, "gap_eV": {"r²SCAN+rVV10": 1.95, "HSE06-D3(BJ)": 2.5}, "dipole_e_Å": -0.5, "other_bonds_since_the_reactants": "N1–Ga127 formed"}, {"state": "the saddle", "is": "a saddle", "energy_eV": -0.26, "lengths_Å": {"Ga127–N5": 3.11, "Ga127–H125": 1.75, "N5–H125": 1.58}, "angles_deg": {"H125–N5–Ga127": 22, "N5–H125–Ga127": 138}, "imaginary_wavenumber_per_cm": 1034, "stiff_vibrations_per_cm": [1436, 1448, 2998, 3064, 3117], "bonded_neighbours_Å": {"N5": "Ga18 1.89, Ga15 1.90, Ga19 1.92", "H125": "Ga127 1.75", "Ga127": "H125 1.75, N1 1.98, C128 1.99"}, "bader_charges_e": {"N5": -1.55, "H125": 0.01, "Ga127": 0.9, "sum over the atoms from the gas": 0.45}, "gap_eV": {"r²SCAN+rVV10": 2.44, "HSE06-D3(BJ)": 3.05}, "dipole_e_Å": -0.07, "other_bonds_since_the_reactants": "N1–Ga127 formed"}, {"state": "the path's end", "is": "a minimum", "energy_eV": -1.6, "lengths_Å": {"Ga127–N5": 2.07, "Ga127–H125": 1.57, "N5–H125": 2.98}, "stiff_vibrations_per_cm": [1459, 1471, 1856, 3015, 3086, 3100], "bonded_neighbours_Å": {"N5": "Ga18 1.92, Ga15 1.94, Ga19 1.97, Ga127 2.07", "H125": "Ga127 1.57", "Ga127": "H125 1.57, C128 1.98, N5 2.07, N1 2.12"}, "bader_charges_e": {"N5": -1.65, "H125": -0.44, "Ga127": 1.4, "sum over the atoms from the gas": 0.95}, "gap_eV": {"r²SCAN+rVV10": 3.09, "HSE06-D3(BJ)": 3.91}, "dipole_e_Å": -0.18, "other_bonds_since_the_reactants": "N1–Ga127 formed"}]}, "structures": {"about": "Positions in Å of the reacting groups and the atoms that hold them, with the vacuum along +z. The slab is periodic in its plane, so two bonded atoms may be printed a cell apart. The minima and saddles are r²SCAN+rVV10's.", "the path's start": "N1 1.83 0.00 16.71; N5 1.83 3.18 16.62; Ga15 0.94 1.56 16.03; Ga18 3.67 3.18 16.01; Ga19 0.96 4.83 16.07; H125 1.84 3.11 17.65; Ga127 1.76 0.39 18.80; C128 1.92 -1.53 19.51; H129 1.03 -2.13 19.25; H130 2.80 -2.06 19.12; H131 1.99 -1.53 20.60", "the saddle": "N1 1.82 0.03 16.69; N5 1.83 3.14 16.70; Ga15 0.94 1.63 15.97; Ga18 3.61 3.18 16.04; Ga19 0.99 4.77 16.14; H125 1.88 2.33 18.05; Ga127 1.90 0.65 18.57; C128 1.97 -0.99 19.68; H129 1.05 -1.57 19.53; H130 2.81 -1.63 19.36; H131 2.08 -0.80 20.75", "the path's end": "N1 1.84 0.14 16.74; N5 1.84 3.03 16.75; Ga15 0.89 1.61 15.86; Ga18 3.62 3.16 16.04; Ga19 1.00 4.73 16.19; H125 0.46 1.59 18.97; Ga127 1.87 1.62 18.27; C128 3.41 1.58 19.50; H129 3.01 1.58 20.52; H130 4.03 0.69 19.39; H131 4.05 2.46 19.41"}, "run_times": ["relaxations with the learned potential PET-MAD and D3(BJ) (126 atoms): 21 s on 8 vCPUs (Intel Xeon).", "search for the step's paths with the learned potential PET-MAD and D3(BJ) (131 atoms): 3,288 s on 16 vCPUs (Intel Xeon).", "r²SCAN+rVV10 relaxation in our DFT code, with the learned potential PET-MAD choosing the steps, 3 runs (126 to 131 atoms): 48 to 201 s each on 16 vCPUs (AMD EPYC, Intel Xeon 6975P-C).", "r²SCAN+rVV10 single point in our DFT code, with a search for lower electronic states, 6 runs (126 to 131 atoms): 166 to 754 s each on 16 vCPUs (AMD EPYC 9755, Intel Xeon).", "r²SCAN+rVV10 relaxation of a molecule in our DFT code, with the learned potential PET-MAD choosing the steps (5 atoms): 16 s on 8 vCPUs (AMD EPYC).", "r²SCAN+rVV10 single point of a molecule in our DFT code, with a search for lower electronic states (5 atoms): 24 s on 8 vCPUs (AMD EPYC).", "r²SCAN+rVV10 search for saddles and their ends in our DFT code, with the learned potential PET-MAD choosing the steps (131 atoms): 2,764 s on 16 vCPUs (Intel Xeon Platinum 8488C).", "rev-vdW-DF2 single point of a molecule in our DFT code, with a search for lower electronic states (5 atoms): 12 s on 8 vCPUs (AMD EPYC).", "RPBE single point of a molecule in our DFT code, with a search for lower electronic states (5 atoms): 10 s on 8 vCPUs (AMD EPYC).", "HSE06-D3(BJ) single point of a molecule in our DFT code, with a search for lower electronic states (5 atoms): 21 s on 8 vCPUs (AMD EPYC).", "ωB97M-V single point of a molecule in our DFT code, with a search for lower electronic states (5 atoms): 65 s on 8 vCPUs (AMD EPYC).", "rev-vdW-DF2 single point in our DFT code, with a search for lower electronic states (126 atoms): 146 s on 16 vCPUs (AMD EPYC).", "RPBE single point in our DFT code, with a search for lower electronic states (126 atoms): 114 s on 16 vCPUs (AMD EPYC 9755).", "HSE06-D3(BJ) single point in our DFT code, with a search for lower electronic states (126 atoms): 1,635 s on 16 vCPUs (AMD EPYC 9755).", "ωB97M-V single point in our DFT code, with a search for lower electronic states (126 atoms): 2,800 s on 16 vCPUs (Intel Xeon).", "rev-vdW-DF2 single points on 3 structures in our DFT code, with a search for lower electronic states (131 atoms): 302 s on 16 vCPUs (AMD EPYC).", "RPBE single points on 3 structures in our DFT code, with a search for lower electronic states (131 atoms): 269 s on 16 vCPUs (AMD EPYC).", "HSE06-D3(BJ) single points on 3 structures in our DFT code, with a search for lower electronic states (131 atoms): 3,323 s on 16 vCPUs (Intel Xeon).", "ωB97M-V single points on 3 structures in our DFT code, with a search for lower electronic states (131 atoms): 14,333 s on 16 vCPUs (Intel Xeon).", "r²SCAN+rVV10 force constants by finite differences in our DFT code, 4 runs (126 to 131 atoms): 699 to 3,111 s each on 16 vCPUs (AMD EPYC, AMD EPYC 9755, Intel Xeon).", "r²SCAN+rVV10 force constants by finite differences in our DFT code (5 atoms): 164 s on 8 vCPUs (AMD EPYC 9755)."]}